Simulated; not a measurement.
{"material": "amorphous SiO₂/largely crystalline HfO₂ with an oxide layer of 50% Tm and 50% Zr", "family": "dipole layers between amorphous silica and largely crystalline hafnia", "design": {"dopant": "Tm", "codopant": "Zr", "share": 50}, "added_cations_1e14_per_cm2": {"Tm": 3.63, "Zr": 3.63}, "method": "Learned potentials made this structure. NEP89 quenched the two films, and PET-MAD relaxed them, and then, with every mass set to 25 u, melted the middle of the stack at 5000 K, held it at 3200 K for 4.5 ps, cooled it to 1400 K in 9 ps and then to 100 K, and relaxed it. r²SCAN in our DFT code at 500 eV (PAW, Γ point, dipole correction) then relaxed it for up to 12 steps, towards 0.12 eV/Å. Atoms tagged 0 stayed where the potentials put them, and those tagged 2 moved as one body. The undoped stacks' and crystalline oxides' values were calculated beforehand in our DFT code, with the same PAW files. A threshold shift is the vacuum step of a blank, which is the same stack with a layer of HfO₂, less this stack's. The learned potential is poor for open 4f shells, so it melted Lu in place of Tm, and only the DFT relaxation tells the two apart. There Tm is trivalent, with its 4f electrons held in the core, so their levels are left out of the gap.", "check_against_measurements": "This method missed its check: for six elements, differences between mean shifts were 0.32 V off, where 0.25 was allowed and predicting no change gives 0.44. That supports a large change's direction, and not its size. The other quantities are unchecked. No measured shift was compared for Tm. No measured shift was compared for Zr.", "limits": "There is no silicon channel, gate metal or fixed charge, and the layer was put at the interface by hand. The potentials have no explicit long-range electrostatics. PET-MAD's energies favour large dipoles more than r²SCAN's do, so it probably exaggerates differences between layers. The slab's free faces can set its gap. The melt's height is fixed by an assumed volume for each oxide, which the added thickness mostly repeats.", "note": "This is one small glass. Its step scatters from glass to glass by 0.6 to 1.2 V, depending on the layer, so only the mean of many is a prediction. A state's shares are as our DFT code divides it among the atoms, and another division would give other shares.", "caution": "Some of these results are doubtful; see the notes after them.", "zero_of_the_shifts": "The blank only adds HfO₂ to HfO₂, which should shift nothing, yet its vacuum step lies 0.26 ± 0.05 V from that of the stack with no layer, for an unknown cause. So the zero of these shifts is unsure by about that much, and those from the blank were mostly more negative than the measured ones. This layer's mean shift is negative from the blank and positive from the stack with no layer, so the calculation doesn't show which way it moves a threshold.", "threshold_shift_of_all_cells_V": {"mean": -0.135, "standard_error": 0.071, "cells": 128, "mean_from_the_stack_with_no_layer": 0.13}, "r2SCAN": {"vacuum_step_hafnia_less_silica_eV": 1.9, "slab_gap_eV": 1.038, "highest_filled_state_shares": {"O": 0.93, "Si": 0.0, "Hf": 0.07, "Tm": 0.0, "Zr": 0.0}, "lowest_empty_state_shares": {"O": 0.53, "Si": 0.47, "Hf": 0.0, "Tm": 0.0, "Zr": 0.0}, "threshold_shift_V": -2.99, "largest_force_left_eV_per_angstrom": 0.119, "dopants": {"Tm": {"effective_coordination_number": 5.3, "oxygen_bond_angstrom": 2.206, "share_of_its_oxygens_on_Si": 0.3, "share_of_its_oxygens_on_Hf": 0.85}, "Zr": {"effective_coordination_number": 5.63, "oxygen_bond_angstrom": 2.103, "share_of_its_oxygens_on_Si": 0.37, "share_of_its_oxygens_on_Hf": 0.63}}, "Si_O_Si_bridges": 42, "oxygens_on_one_Si": 11, "O_O_bonds": 0}, "structure_from_the_learned_potentials": {"cell_angstrom": [10.5, 10.5, 29.0], "elements": "O O O Si O O Si Si O O O O O O Si O O Si Si O O O Si O O Si Si Si Si O O O Si Si O O O O O O O O O Si O Si O O O O O O Si Si Si O Si O Si O Si O O Si O Si Si O O O O O O O Hf Hf O O O Hf O O O Hf O Hf Hf O O O O Hf O Hf O O Hf O Hf O Hf O O Hf O Hf O O O O O O Hf O O O O Hf Hf Hf O O O O O Hf O Hf O O O Hf Hf Hf O O Hf O Hf O O O O O O O O O O Tm O Tm O Tm Zr O O O O O Zr O Tm O Zr Zr", "tags": "0101010001001100011110011111000000101000011100110011001110000000111100112121111221111222211111112111122221221222211122112221111212112112212211211111111111111111111111", "positions_angstrom": [[1.491, 1.993, 8.695], [2.023, 4.834, 9.754], [9.067, 2.102, 5.19], [4.954, 9.73, 13.21], [9.126, 8.83, 7.347], [0.964, 6.304, 11.69], [10.117, 4.784, 8.071], [3.852, 3.66, 6.358], [1.049, 8.034, 7.414], [5.131, 8.512, 9.977], [8.272, 7.332, 5.347], [5.706, 0.946, 7.916], [7.245, 1.973, 9.834], [0.163, 10.154, 9.001], [5.2, 6.271, 6.973], [8.322, 10.027, 5.152], [3.523, 3.583, 7.918], [0.787, 0.936, 9.784], [1.295, 5.177, 12.851], [9.453, 0.187, 14.778], [5.735, 6.772, 12.754], [2.605, 4.09, 5.446], [10.39, 8.672, 8.35], [1.846, 0.424, 10.846], [8.155, 5.796, 13.11], [7.332, 2.32, 11.455], [6.535, 8.972, 10.661], [9.914, 3.528, 10.92], [1.323, 4.971, 5.821], [8.034, 4.657, 5.543], [4.728, 7.453, 5.967], [4.507, 6.543, 8.42], [7.152, 0.854, 8.668], [3.943, 8.838, 6.263], [2.676, 7.483, 9.965], [4.949, 4.838, 6.269], [10.054, 4.547, 9.645], [9.481, 3.463, 7.367], [6.614, 1.457, 5.471], [8.233, 0.871, 7.448], [0.058, 4.29, 5.081], [7.244, 9.942, 9.534], [3.155, 4.418, 17.263], [3.97, 7.909, 9.087], [1.112, 4.947, 7.449], [1.286, 8.006, 5.801], [10.236, 1.948, 10.538], [0.489, 3.812, 12.136], [4.82, 10.1, 5.836], [6.773, 6.34, 7.234], [8.418, 3.568, 11.433], [0.101, 7.433, 9.51], [9.26, 3.594, 5.75], [5.319, 1.043, 6.326], [2.168, 3.569, 8.765], [0.305, 8.72, 15.997], [2.434, 0.422, 12.398], [9.29, 6.03, 7.432], [9.034, 8.709, 5.722], [0.013, 8.662, 5.073], [8.076, 6.075, 6.35], [2.578, 8.879, 5.413], [1.52, 6.485, 5.324], [8.101, 0.973, 5.826], [6.08, 9.697, 12.037], [1.37, 6.58, 10.178], [7.347, 7.106, 12.697], [2.999, 10.147, 16.065], [3.565, 8.89, 7.842], [4.25, 2.17, 5.93], [3.547, 9.766, 12.402], [8.056, 1.211, 12.418], [6.915, 5.343, 23.22], [9.712, 3.242, 18.909], [4.203, 5.58, 23.32], [4.852, 8.928, 19.688], [6.621, 7.786, 19.28], [1.054, 10.416, 19.932], [1.062, 2.082, 15.047], [4.32, 1.678, 23.36], [8.227, 0.229, 23.362], [5.159, 9.718, 17.669], [7.081, 3.784, 19.983], [8.745, 8.741, 15.396], [5.743, 2.468, 17.676], [6.984, 7.271, 22.534], [1.421, 3.536, 21.751], [5.281, 7.293, 23.753], [0.001, 3.461, 23.34], [6.213, 2.542, 15.119], [8.253, 1.308, 18.053], [1.039, 0.122, 15.769], [7.107, 0.001, 15.971], [5.026, 4.043, 16.63], [8.49, 1.151, 20.948], [9.068, 9.537, 18.908], [9.577, 9.051, 23.156], [2.775, 6.723, 20.58], [6.807, 6.486, 17.64], [4.99, 4.612, 14.585], [10.022, 0.993, 19.346], [8.043, 8.029, 23.927], [8.33, 6.153, 21.389], [9.193, 5.08, 22.914], [5.71, 1.927, 21.927], [3.237, 5.747, 18.976], [2.734, 2.087, 22.278], [4.913, 5.367, 21.506], [0.701, 1.121, 17.485], [2.349, 4.993, 22.757], [2.998, 10.47, 23.52], [8.502, 8.984, 21.445], [6.405, 3.849, 21.772], [0.122, 7.053, 20.127], [3.528, 9.606, 21.101], [1.858, 4.2, 19.712], [10.276, 6.74, 23.4], [4.192, 8.907, 22.99], [7.28, 10.05, 18.066], [7.57, 1.26, 14.449], [4.65, 3.628, 23.835], [5.511, 10.488, 23.48], [8.038, 3.267, 22.818], [8.862, 2.782, 14.515], [7.613, 8.284, 16.986], [0.04, 5.166, 19.1], [5.258, 5.344, 18.362], [9.404, 1.772, 22.697], [8.651, 6.052, 18.593], [0.225, 0.323, 23.307], [0.078, 4.67, 16.763], [7.705, 3.218, 18.278], [6.847, 0.087, 21.854], [8.84, 7.711, 19.871], [2.697, 7.09, 15.385], [2.896, 7.321, 23.216], [1.706, 0.191, 21.786], [6.237, 10.452, 19.807], [1.313, 6.798, 22.008], [5.818, 8.742, 21.587], [0.363, 1.888, 21.182], [10.472, 4.923, 21.286], [0.855, 8.767, 22.123], [3.819, 7.699, 18.342], [4.777, 8.62, 14.381], [2.891, 5.146, 13.059], [5.947, 2.766, 12.13], [7.281, 4.614, 16.736], [7.799, 8.301, 13.74], [10.378, 1.78, 13.425], [1.236, 0.055, 13.41], [1.508, 3.093, 16.829], [1.436, 6.35, 18.015], [8.795, 4.883, 14.879], [4.592, 2.77, 13.689], [3.024, 1.9, 12.679], [9.263, 6.791, 15.682], [5.347, 6.743, 16.065], [3.717, 2.539, 15.639], [0.519, 5.398, 14.232], [3.971, 8.348, 16.438], [5.278, 0.641, 13.974], [4.97, 0.931, 16.265], [7.506, 7.755, 11.14], [0.777, 6.57, 16.107], [4.35, 6.397, 14.091]]}, "structure_after_r2SCAN": {"cell_angstrom": [10.5, 10.5, 29.0], "elements": "O O O Si O O Si Si O O O O O O Si O O Si Si O O O Si O O Si Si Si Si O O O Si Si O O O O O O O O O Si O Si O O O O O O Si Si Si O Si O Si O Si O O Si O Si Si O O O O O O O Hf Hf O O O Hf O O O Hf O Hf Hf O O O O Hf O Hf O O Hf O Hf O Hf O O Hf O Hf O O O O O O Hf O O O O Hf Hf Hf O O O O O Hf O Hf O O O Hf Hf Hf O O Hf O Hf O O O O O O O O O O Tm O Tm O Tm Zr O O O O O Zr O Tm O Zr Zr", "tags": "0101010001001100011110011111000000101000011100110011001110000000111100112121111221111222211111112111122221221222211122112221111212112112212211211111111111111111111111", "positions_angstrom": [[1.491, 1.993, 8.695], [2.023, 4.832, 9.741], [9.067, 2.102, 5.19], [4.864, 9.879, 13.076], [9.126, 8.83, 7.347], [0.987, 6.298, 11.691], [10.117, 4.784, 8.071], [3.852, 3.66, 6.358], [1.049, 8.034, 7.414], [5.133, 8.568, 9.91], [8.272, 7.332, 5.347], [5.706, 0.946, 7.916], [7.198, 2.05, 9.728], [0.1, 10.192, 8.899], [5.2, 6.271, 6.973], [8.322, 10.027, 5.152], [3.523, 3.583, 7.918], [0.683, 0.957, 9.734], [1.262, 5.088, 12.794], [9.291, 0.275, 14.626], [5.62, 6.937, 12.571], [2.605, 4.09, 5.446], [10.39, 8.672, 8.35], [1.668, 0.354, 10.792], [8.013, 5.839, 13.027], [7.189, 2.458, 11.34], [6.52, 9.02, 10.627], [9.809, 3.567, 10.857], [1.323, 4.971, 5.821], [8.034, 4.657, 5.543], [4.728, 7.453, 5.967], [4.507, 6.543, 8.42], [7.152, 0.854, 8.668], [3.943, 8.838, 6.263], [2.682, 7.475, 9.958], [4.949, 4.838, 6.269], [10.047, 4.618, 9.632], [9.481, 3.463, 7.367], [6.614, 1.457, 5.471], [8.233, 0.871, 7.448], [0.058, 4.29, 5.081], [7.272, 9.966, 9.507], [2.956, 4.708, 16.913], [3.97, 7.912, 9.088], [1.112, 4.947, 7.449], [1.286, 8.006, 5.801], [10.118, 1.992, 10.425], [0.391, 3.805, 12.049], [4.82, 10.1, 5.836], [6.773, 6.34, 7.234], [8.302, 3.684, 11.29], [0.11, 7.456, 9.513], [9.26, 3.594, 5.75], [5.319, 1.043, 6.326], [2.198, 3.538, 8.814], [0.199, 8.853, 15.87], [2.321, 0.462, 12.311], [9.29, 6.03, 7.432], [9.034, 8.709, 5.722], [0.013, 8.662, 5.073], [8.076, 6.075, 6.35], [2.578, 8.879, 5.413], [1.52, 6.485, 5.324], [8.101, 0.973, 5.826], [6.024, 9.814, 11.936], [1.37, 6.589, 10.189], [7.251, 7.162, 12.596], [2.838, 10.325, 15.866], [3.565, 8.89, 7.842], [4.25, 2.17, 5.93], [3.47, 9.836, 12.248], [7.91, 1.35, 12.29], [6.7, 5.519, 22.968], [9.479, 3.412, 18.672], [3.988, 5.756, 23.068], [4.632, 9.104, 19.467], [6.451, 7.997, 19.041], [0.822, 10.557, 19.686], [0.897, 2.194, 14.866], [4.105, 1.853, 23.107], [8.012, 0.404, 23.11], [4.939, 9.881, 17.445], [6.872, 3.976, 19.736], [8.637, 8.841, 15.225], [5.502, 2.672, 17.453], [6.77, 7.446, 22.282], [1.206, 3.712, 21.499], [5.066, 7.469, 23.501], [-0.214, 3.636, 23.087], [6.024, 2.727, 14.911], [8.034, 1.445, 17.833], [0.882, 0.258, 15.646], [6.861, 0.208, 15.807], [4.852, 4.259, 16.389], [8.278, 1.318, 20.695], [8.877, 9.685, 18.633], [9.362, 9.226, 22.903], [2.58, 6.923, 20.319], [6.609, 6.65, 17.483], [4.955, 4.792, 14.352], [9.815, 1.165, 19.119], [7.829, 8.204, 23.674], [8.115, 6.329, 21.137], [8.978, 5.256, 22.662], [5.495, 2.103, 21.674], [3.045, 5.896, 18.759], [2.519, 2.262, 22.026], [4.698, 5.543, 21.253], [0.534, 1.317, 17.303], [2.134, 5.168, 22.505], [2.783, 10.645, 23.267], [8.287, 9.16, 21.193], [6.19, 4.024, 21.52], [-0.068, 7.214, 19.871], [3.313, 9.807, 20.842], [1.66, 4.357, 19.407], [10.061, 6.916, 23.148], [3.978, 9.083, 22.737], [7.072, 10.18, 17.853], [7.362, 1.43, 14.32], [4.435, 3.803, 23.582], [5.296, 10.664, 23.228], [7.823, 3.443, 22.566], [8.732, 2.875, 14.374], [7.384, 8.406, 16.701], [-0.17, 5.34, 18.848], [5.058, 5.502, 18.155], [9.19, 1.948, 22.444], [8.465, 6.261, 18.341], [0.01, 0.498, 23.055], [-0.135, 4.841, 16.596], [7.495, 3.343, 18.066], [6.632, 0.263, 21.602], [8.667, 7.892, 19.646], [2.559, 7.283, 15.07], [2.681, 7.496, 22.963], [1.492, 0.366, 21.534], [6.006, 10.633, 19.557], [1.098, 6.974, 21.756], [5.603, 8.917, 21.334], [0.153, 2.067, 20.92], [10.266, 5.092, 21.024], [0.64, 8.942, 21.87], [3.661, 7.838, 18.1], [4.725, 8.791, 14.262], [2.855, 4.919, 12.938], [5.774, 2.926, 11.901], [7.11, 4.781, 16.542], [7.694, 8.399, 13.576], [10.191, 1.769, 13.275], [1.142, 0.094, 13.336], [1.339, 3.282, 16.607], [1.256, 6.554, 17.789], [8.666, 4.948, 14.85], [4.36, 2.993, 13.474], [2.857, 1.972, 12.457], [9.212, 6.937, 15.392], [5.136, 6.84, 15.861], [3.536, 2.758, 15.376], [0.488, 5.362, 14.149], [3.795, 8.531, 16.237], [5.099, 0.828, 13.773], [4.767, 1.125, 16.076], [7.486, 7.799, 11.044], [0.689, 6.729, 15.887], [4.261, 6.557, 13.952]]}, "notes_on_the_results": {"known_limit": "Where our DFT code holds a lanthanide's 4f shell in the core, it uses pslibrary's PAW files with an added f projector. That projector was set by agreement with VASP, so a repeat in VASP isn't wholly independent. "}, "run_times": ["melt and quench of 2 cells with the learned potential PET-MAD, 64 runs (166 atoms): 2,627 to 6,850 s each on 4 vCPUs (AMD EPYC, Intel Xeon).", "r²SCAN relaxation in our DFT code, 128 runs (166 atoms): 137 to 1,995 s each on 16 vCPUs (AMD EPYC, Intel Xeon).", "HSE06 single point in our DFT code, 4 runs (166 atoms): 693 to 1,357 s each on 16 vCPUs (AMD EPYC, Intel Xeon)."]}